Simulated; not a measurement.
{"formula": "Sr6TiRu2O12", "space_group": "C2/m", "property": "electric field gradients and quadrupole couplings", "method": {"name": "r²SCAN", "program": "dft", "known_error": "In our tests on 74 crystals, none a known magnet or with a U, 83 quadrupole couplings lay typically 10% from the measured ones, but small ones can be far off, and in four salts with nearly degenerate d orbitals Fe's Mössbauer splittings were mostly 1.6 to 3 times too large."}, "notes": ["The gradients are for atoms at rest. Vzz is the tensor's principal value of largest size. A coupling is the size of eQVzz/h, for the isotope's tabulated quadrupole moment Q (Stone, IAEA, INDC(NDS)-0833, 2021). A site's number counts its element's sites in the structure's order.", "The remaining notes are on the crystal's structure and ground state.", "r²SCAN can choose the wrong magnetic order, or give one to a crystal that really has none."], "caution": "Some of these results are doubtful; see the notes after them.", "values": {"sites": {"Sr1": {"Vzz_1e21_V_per_m2": -3.85, "asymmetry": 0.17, "isotope": "87Sr", "quadrupole_coupling_size_MHz": 28.4, "highest_NQR_line_MHz": 4.72}, "Sr2": {"Vzz_1e21_V_per_m2": -3.73, "asymmetry": 0.22, "isotope": "87Sr", "quadrupole_coupling_size_MHz": 27.5, "highest_NQR_line_MHz": 4.57}, "Sr3": {"Vzz_1e21_V_per_m2": -3.11, "asymmetry": 0.33, "isotope": "87Sr", "quadrupole_coupling_size_MHz": 22.9, "highest_NQR_line_MHz": 3.79}, "Ti": {"Vzz_1e21_V_per_m2": 0.81, "asymmetry": 0.59, "Vzz_axis": "towards a neighbouring O", "isotope": "49Ti", "quadrupole_coupling_size_MHz": 4.84, "highest_NQR_line_MHz": 0.999}, "Ru": {"Vzz_1e21_V_per_m2": 11.9, "asymmetry": 0.27, "isotope": "101Ru", "quadrupole_coupling_size_MHz": 133, "highest_NQR_line_MHz": 39.3}, "O1": {"Vzz_1e21_V_per_m2": 8.54, "asymmetry": 0.03, "isotope": "17O", "quadrupole_coupling_size_MHz": 5.29, "highest_NQR_line_MHz": 1.59}, "O2": {"Vzz_1e21_V_per_m2": 0.3, "asymmetry": 0.89, "isotope": "17O", "quadrupole_coupling_size_MHz": 0.188, "highest_NQR_line_MHz": 0.051}, "O3": {"Vzz_1e21_V_per_m2": 6.21, "asymmetry": 0.4, "isotope": "17O", "quadrupole_coupling_size_MHz": 3.84, "highest_NQR_line_MHz": 1.12}, "O4": {"Vzz_1e21_V_per_m2": 6.29, "asymmetry": 0.4, "isotope": "17O", "quadrupole_coupling_size_MHz": 3.89, "highest_NQR_line_MHz": 1.13}, "O5": {"Vzz_1e21_V_per_m2": 6.48, "asymmetry": 0.26, "isotope": "17O", "quadrupole_coupling_size_MHz": 4.01, "highest_NQR_line_MHz": 1.19}}}, "structure": {"cell": {"a": 16.484, "b": 5.491, "c": 6.904, "beta": 113.44}, "sites": [["Sr", "4i", 0.1177, 0, 0.707], ["Sr", "4i", 0.2154, 0, 0.2919], ["Sr", "4i", 0.4517, 0, 0.7088], ["Ti", "2a", 0, 0, 0], ["Ru", "4i", 0.333, 0, 0.9999], ["O", "4e", 0.25, 0.25, 0], ["O", "4i", 0.0525, 0, 0.3161], ["O", "4i", 0.2804, 0, 0.676], ["O", "4i", 0.3885, 0, 0.3234], ["O", "8j", 0.0829, 0.2486, 0.0002]], "relaxed_in": "r²SCAN", "starting_structure": "a guess, made by putting other elements into another crystal's structure, and relaxing or resizing it with learned potentials"}, "ground_state": {"method": "r²SCAN", "program": "dft", "energy_above_hull_meV_per_atom": 0, "magnetic_order": "antiferromagnetic"}, "notes_on_the_results": {"notes": ["The gradients are those of the magnetic state, whose order, uneven filling of the orbitals or slight distortion can give a site a gradient or an asymmetry that the structure's symmetry forbids. Where it makes a site's atoms differ, the largest is given. Vzz runs from −3.85 to −3.58 at Sr1, from −3.73 to −3.53 at Sr2, from −3.11 to −3.01 at Sr3, from +3.6 to +11.9 at Ru, from +7.40 to +8.54 at O1 and from +5.92 to +6.48 at O5. An NQR line leaves out the hyperfine field of that order, which would split it.", "Where the asymmetry is near 1, Vzz's sign and axis say little.", "The remaining notes are on the crystal's structure and ground state.", "In its magnetic order, a distortion strains the crystal by up to 0.2% and shifts atoms by up to 0.04 Å, which is averaged out in the structure that is given.", "Without a U, the gap in r²SCAN of a compound with moments on an open d shell can be several times too narrow.", "The ground state leaves out spin–orbit coupling, which is strong on Ru, and can change or remove the moments, and with them the order and any gap."]}, "run_times": {"this_property": ["r²SCAN single point with electric field gradients (84 atoms, 72 k-points, spin-polarised): 13 min on 16 vCPUs (AMD EPYC)."]}}